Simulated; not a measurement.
{"formula": "In4Sn3", "space_group": "R-3m", "property": "electric field gradients and quadrupole couplings", "method": {"name": "r²SCAN", "program": "dft", "known_error": "In our tests on 74 crystals, 83 quadrupole couplings of various elements lay typically 10% from the measured ones, and within 25% four times in five, though small ones can be far off."}, "notes": ["The gradients are for atoms at rest. Vzz is the tensor's principal value of largest size. A coupling is the size of eQVzz/h, for the isotope's tabulated quadrupole moment Q (Stone, IAEA, INDC(NDS)-0833, 2021). A site's number counts its element's sites in the structure's order.", "Spin–orbit coupling is left out, which can move the gradients at and beside In and Sn. In our tests it moved some heavy elements' by next to nothing, and Bi's in Bi₂Se₃ by over half.", "The remaining notes are on the crystal's structure and ground state.", "r²SCAN puts grey tin, the reference for Sn, about 0.1 eV per atom too far below white tin, the metal (against the real difference in Mehl et al., arXiv:2010.07168). So a metal's formation energy can be about 0.1 eV too high for each Sn atom, as our fit to measured intermetallics also finds, with a wide scatter. That changes its energy above the hull only where elemental Sn is a competing phase."], "caution": "Some of these results are doubtful; see the notes after them.", "values": {"sites": {"In1": {"Vzz_1e21_V_per_m2": 2.29, "asymmetry": 0.0, "Vzz_axis": "along c", "isotope": "115In", "quadrupole_coupling_size_MHz": 42.7, "highest_NQR_line_MHz": 7.11}, "In2": {"Vzz_1e21_V_per_m2": 1.75, "asymmetry": 0.0, "Vzz_axis": "along c", "isotope": "115In", "quadrupole_coupling_size_MHz": 32.6, "highest_NQR_line_MHz": 5.43}, "Sn1": {"Vzz_1e21_V_per_m2": 5.62, "asymmetry": 0.0}, "Sn2": {"Vzz_1e21_V_per_m2": 3.4, "asymmetry": 0.0}}}, "structure": {"cell": {"a": 4.4, "c": 35.851}, "sites": [["In", "6c", 0, 0, 0.2888], ["In", "6c", 0, 0, 0.4283], ["Sn", "3a", 0, 0, 0], ["Sn", "6c", 0, 0, 0.1452]], "relaxed_in": "r²SCAN", "starting_structure": "a calculated one from the Alexandria database"}, "ground_state": {"method": "r²SCAN", "program": "dft", "energy_above_hull_meV_per_atom": 74, "magnetic_order": "none"}, "notes_on_the_results": {"notes": ["At In1, a coarser mesh of k-points changes the gradient by 8%.", "By Löwdin's projections, In1's p orbital along the axis of Vzz holds 0.58 electrons, and the two across it 0.61 each on average; In2's p orbital along the axis of Vzz holds 0.53 electrons, and the two across it 0.56 each on average. These counts move charge from anions to cations, so they compare only between sites with like neighbours, and to about 0.03 electron. In our tests an imbalance of under 0.2 electron followed the gradient poorly.", "At Sn1 and Sn2, a coarser mesh of k-points may change the gradient by up to a quarter, or by 0.04 × 10²¹ V/m² where it is small."]}, "run_times": {"this_property": ["r²SCAN single point with electric field gradients (7 atoms, 2,700 k-points): 19 s on 16 vCPUs (Intel Xeon).", "r²SCAN single point with electric field gradients (7 atoms, 1,024 k-points): 26 s on 4 vCPUs (Intel Xeon).", "r²SCAN single point (7 atoms, 578 k-points): 37 s on 4 vCPUs (Intel Xeon).", "Together these used 9.3 vCPU-minutes."]}}